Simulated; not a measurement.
{"film": "amorphous In–Sc oxide (In:Sc = 5:1)", "defect": "one added H", "series": "Added H atoms in amorphous In–Sc oxide (In:Sc = 5:1), from site to site", "method": "Plane-wave PAW DFT in our DFT code, at the one k-point (¼, ¼, ¼) and at the film's own fixed lattice. r²SCAN found the structures, with the middle of a smooth cutoff at 330 eV in the searches and then at 540 eV. HSE06, DD-PBE0 and HISS are single points at those structures, at 510 eV. DD-PBE0 has 1/ε∞ = 0.246 of exact exchange, by the film's calculated ε∞, and HISS is a double range-separated hybrid. An even number of electrons was relaxed without spin, and then tested for a lower magnetic state in r²SCAN, but in the hybrids only at saddles with a narrow gap. \"HSE06, relaxed\" is no single point, but has each structure converged again in HSE06. At each charge DFT relaxed starting structures about the site, and for a full shell that stayed there a learned potential proposed more. The lowest form at the site was taken, which needn't be the lowest in the cell. Where hops were searched, it then settled, step by step, into any lower minimum that it reaches with its electrons kept, either over less than 0.2 eV or, if that minimum is no hop away, by a way no higher than its lowest hop. Values are for the settled form unless they say otherwise. H was searched throughout one sphere, of radius 3.5 Å about an O, so its forms lie at different places. At +1 it's a hydroxyl. At −1 it was searched as H⁻ on metal, and separately as a hydroxyl beside two electrons that metals trap within 4.2 Å of the H, and a level takes the lower of those in each method unless it says otherwise. That second search mostly began by drawing two metals together as the O between them made way, or by making room for a lone pair on any Sn, Sb or Ge. It had no learned potential, hops or settling, so how fast its form arises is unknown, and charge 0 wasn't started from it. A hop moves an O or H by over 1.5 Å to another site, or changes what an H is bonded to. It keeps any trapped electrons at every minimum and saddle on its way, and in r²SCAN has a barrier back of at least 0.15 eV. Its barrier is r²SCAN's highest saddle over the start, with no zero-point energy or correction for images. Where it has several, those within 0.1 eV of that one were tested too, and some lower ones, as where its prefactor is large. Its rate adds the waiting time over any of them that lengthens the wait by a quarter or more in some method. An untested one may still be the slowest. A rate is along that one way, and counts no time in any minimum but the start. A hop's end may fall further. A single hop may be undone, so these aren't the activation energies of diffusion. Climbing-image nudged elastic bands (NEBs) ran towards the likeliest neighbouring minima. A saddle was sought at each hump, and any that converged was relaxed down both sides, until saddles, or NEBs with no hump, joined the two ends, or a few rounds had run. The lowest hops found are given, with each sort of end in turn. Rates are from harmonic transition-state theory with quantum modes and no thermal expansion, times Skodje and Truhlar's tunnelling factor for a parabolic barrier. A prefactor is one saddle's rate divided by exp(−barrier/kT), so it includes the zero-point energy, which the barrier leaves out. Every method's rate has r²SCAN's prefactor, in which any other mode within 15 cm⁻¹ of zero counts as 15. The modes are the whole cell's, at the lower cutoff. Structures and charges are r²SCAN's. A metal counts as bonded to O and to H within 2.65 and 2.45 Å for In and 2.7 and 2.5 Å for Sc. A bond to O is broken or made if it passes that by 0.15 Å on both sides. Coordinates are in Å from the O, the vacant site, the H or the middle of two H.", "film's_making": "The film is modelled by 6 cubic and periodic cells of 150 atoms, with no surface and no hydrogen of their own. They're fully oxidised (In at +3, Sc at +3), so no cation dopes them, and they have no carriers. A learned potential cooled each from a melt, at 30 K/ps from 1,900 to 700 K, at no pressure. Its cations began mixed at random, and cells so small can't show whether they would separate. 2 more of this film's cells were dropped for beginning to crystallise. r²SCAN relaxed the cells to zero pressure, though a cube keeps a shear stress, mostly of 1 to 2 GPa, and aged them: it put a vacancy (neutral, and +2) or a proton at each O, or a hydride beside each metal atom, relaxed, undid that and relaxed again, and kept forms that were over 0.04 eV lower with no O–O or metal–metal bond. A wider search can still find lower ones. A sputtered or ALD film isn't made so, and its structure may differ.", "known_errors": "A random sample of defects was repeated, across some tens of amorphous oxides of In or Sn with various other cations. At the same structures, 55 r²SCAN barriers differed in VASP by 0.04 eV (root mean square; 5% of their mean). Against the RPA at the same structures, 227 barriers differed by 14% of their mean in r²SCAN, 8% in HSE06, 7% in DD-PBE0 and 18% in HISS (root mean squares). On average r²SCAN's were 7% lower, and HISS's 7% higher. The following tests are of the same methods in amorphous In–Ga–Zn oxides, and not in this film. At 34 sites r²SCAN's search was repeated with twice the effort and another seed. Of their 50 lowest barriers, 37 stayed within 0.05 eV. The rest moved by a median of 24%, and three several-fold, mostly as the defect began in another form. At the full cutoff and with opposite finite differences, 12 hops' r²SCAN prefactors moved by 0.08 of a decade (root mean square; 20%), but the harmonic approximation itself wasn't tested. Converged again in cells eight times as large, in r²SCAN at the lower cutoff, 61 barriers moved by 0.10 eV (root mean square; 12% of their mean), and most where the defect rearranges the film widely. Nine more had saddles whose filled level lay over r²SCAN's conduction edge or within 0.3 eV of it, and at least four of those ionised. Even with their electrons kept at the defect, the nine fell by 25% on average (17% in HSE06 at those structures), and two by over 75%. ", "lab_check": "Nothing that this method gives for defects in this film has been checked against measurements. Against six measured amorphous oxides with Sn or Mg, HSE06's gaps were on average 31% too narrow, and HISS's and DD-PBE0's 12 and 15% off (root mean squares). What follows is of the same method in oxides of In, Ga and Zn alone. We found no measurement of single hops in a film, or of H⁻'s, so only H⁺'s long-range diffusion was tested. For H⁺ in crystalline In₂O₃, HSE06's diffusivity at 450 °C was 6 times the measured one, within our bar of 30 times, but its activation energy was 44% (0.21 eV) too high, which misses our bar of 25%. In amorphous InGaZnO₄, HSE06's diffusivity (a geometric mean of eight cells) was off from four measured ones by a factor of 12 (from the logarithms' root mean square), within the bar of 30, being about 12 times too low at 100 °C and 19 times too high at 400. Its activation energy was 54% (0.44 eV) over the slope through those four, which misses the bar of 25%, and the other methods' were 46 to 68% over. The search was widened after the first comparison, in which HSE06 had a factor of 14 and 61%. The four are from one study, by way of a later paper's figure, of films rich in H whose ratio we took to be 1:1:1, and don't lie on one line: deuterium's slope up to 200 °C is 0.89 eV, and H's from 300 °C is 1.29. In crystalline ZnO, where we set no bar as measured slopes disagree, HSE06's diffusivity at 300 °C was about 85 times two measured ones, which traps may lower. Models of films' anneals and transistors' drift that were built on like calculations have missed their tests against measurements.", "cell": {"atoms": "In50 Sc10 O90", "side_Å": 12.49, "film's_density_g/cm³": 6.45}, "site": "cell 1, site 101, an O that was chosen at random, apart from its cell's others", "charges": [{"charge": "+1", "start": {"hydrogen_is": "a hydroxyl", "hydrogen": [{"nearest_O_Å": 1.007, "next_O_Å": 1.63, "between_those_O_Å": 2.62, "nearest_O's_metals": "In at 2.14 Å (7 O), Sc at 2.17 Å (6 O), In at 2.35 Å (6 O)", "Bader_charge_e": 0.63}]}, "search": "26 relaxations at neighbouring places, 54 NEBs and 67 saddles", "hops": [{"hop": "the proton moves to another O", "saddles_on_the_way": 2, "at_the_highest": "a rearrangement on the way", "H_moves_Å": [0.48], "film's_change": {"furthest_move": "O by 0.84 Å", "move_over_0.5_Å": "1 O", "bonds_broken": "1 In–O", "bonds_made": "2 In–O"}, "saddle": {"its_unstable_mode_moves_most": "O", "hydrogen": [{"nearest_O_Å": 1.035, "next_O_Å": 1.5, "between_those_O_Å": 2.53, "nearest_O's_metals": "Sc at 2.08 Å (5 O), Sc at 2.11 Å (5 O), In at 2.17 Å (6 O)", "Bader_charge_e": 0.64}], "moving_O's_metals": "Sc at 1.96 Å (5 O), In at 2.07 Å (6 O)", "atoms_within_3.5_Å_of_the_moving_O_xyz": "O 0.00 0.00 0.00; Sc -0.94 0.01 1.72; In 1.37 0.60 -1.44; O -0.79 -2.06 1.52; In 0.89 -2.63 0.28; In -1.36 2.48 -0.12; O 0.56 2.63 -0.94; O 1.76 -1.65 -1.65; O -2.34 1.30 1.20; H -1.65 -2.23 0.98; O 0.57 0.93 2.73; O 2.88 1.05 -0.09; O 0.11 0.26 -3.16; In 2.53 0.48 1.94; O 2.33 -1.73 1.66", "imaginary_wavenumber_cm⁻¹": 111}, "end": {"hydrogen_is": "a hydroxyl", "hydrogen": [{"nearest_O_Å": 1.03, "next_O_Å": 1.51, "between_those_O_Å": 2.53, "nearest_O's_metals": "Sc at 2.08 Å (5 O), Sc at 2.09 Å (5 O), In at 2.20 Å (6 O)", "Bader_charge_e": 0.64}]}, "end_over_the_start_eV": {"r²SCAN": 0.09, "HSE06": 0.09, "DD-PBE0": 0.09, "HISS": 0.13, "HSE06, relaxed": 0.09}, "barrier's_range_across_methods": {"eV": 0.02, "percent_of_their_mean": 7}, "zero-point_change_eV": -0.02, "rates": {"100 °C": {"prefactor_THz": 14.0, "log10_of_the_rate_per_second": {"r²SCAN": 9.8, "HSE06": 9.9, "DD-PBE0": 9.9, "HISS": 9.7, "HSE06, relaxed": 9.7}, "range_in_decades": 0.2, "H's_rate_over_D's": 1.2}, "250 °C": {"prefactor_THz": 13.0, "log10_of_the_rate_per_second": {"r²SCAN": 10.7, "HSE06": 10.8, "DD-PBE0": 10.8, "HISS": 10.6, "HSE06, relaxed": 10.7}, "range_in_decades": 0.2, "H's_rate_over_D's": 1.1}, "400 °C": {"prefactor_THz": 12.0, "log10_of_the_rate_per_second": {"r²SCAN": 11.2, "HSE06": 11.3, "DD-PBE0": 11.2, "HISS": 11.1, "HSE06, relaxed": 11.2}, "range_in_decades": 0.1, "H's_rate_over_D's": 1.1}}}, {"hop": "the proton moves to another O", "saddles_on_the_way": 1, "H_moves_Å": [2.48], "film's_change": {"furthest_move": "O by 0.34 Å"}, "saddle": {"its_unstable_mode_moves_most": "H", "hydrogen": [{"nearest_O_Å": 1.258, "next_O_Å": 1.26, "between_those_O_Å": 2.5, "nearest_O's_metals": "Sc at 2.18 Å (5 O), In at 2.21 Å (5 O), In at 2.36 Å (6 O)", "Bader_charge_e": 0.6}], "atoms_within_3.5_Å_of_the_moving_H_xyz": "H 0.00 0.00 0.00; O 0.99 0.77 -0.04; O -1.00 -0.71 0.30; Sc 0.62 0.70 2.11; In -1.31 -1.87 -1.42; O 1.40 -1.10 2.06; In 0.20 2.84 -0.11; O 1.07 -2.47 -0.96; O -0.60 2.28 1.69; O -1.10 2.32 -1.78; O -0.20 -0.92 -3.03; In -3.15 -0.40 0.71; In 2.62 -2.02 0.69; In 1.77 -1.24 -2.60; In 3.00 1.33 -1.15", "imaginary_wavenumber_cm⁻¹": 1257}, "end": {"hydrogen_is": "a hydroxyl", "hydrogen": [{"nearest_O_Å": 0.966, "next_O_Å": 2.78, "between_those_O_Å": 2.99, "nearest_O's_metals": "In at 2.21 Å (6 O), Sc at 2.22 Å (5 O), In at 2.51 Å (6 O)", "Bader_charge_e": 0.55}]}, "end_over_the_start_eV": {"r²SCAN": 0.09, "HSE06": 0.04, "DD-PBE0": 0.05, "HISS": -0.01, "HSE06, relaxed": 0.05}, "barrier_eV": {"HSE06": 1.13, "DD-PBE0": 1.13, "HISS": 1.19, "HSE06, relaxed": 1.14}, "barrier's_range_across_methods": {"eV": 0.08, "percent_of_their_mean": 7}, "zero-point_change_eV": -0.13, "rates": {"100 °C": {"prefactor_THz": 2000.0, "log10_of_the_rate_per_second": {"r²SCAN": 0.3, "HSE06": 0.1, "DD-PBE0": 0.0, "HISS": -0.8, "HSE06, relaxed": -0.1}, "range_in_decades": 1.1, "H's_rate_over_D's": 6.7}, "250 °C": {"prefactor_THz": 380.0, "log10_of_the_rate_per_second": {"r²SCAN": 3.9, "HSE06": 3.7, "DD-PBE0": 3.7, "HISS": 3.1, "HSE06, relaxed": 3.6}, "range_in_decades": 0.8, "H's_rate_over_D's": 3.2}, "400 °C": {"prefactor_THz": 190.0, "log10_of_the_rate_per_second": {"r²SCAN": 6.0, "HSE06": 5.8, "DD-PBE0": 5.8, "HISS": 5.4, "HSE06, relaxed": 5.8}, "range_in_decades": 0.6, "H's_rate_over_D's": 2.4}}}, {"hop": "the proton moves to another O", "saddles_on_the_way": 1, "H_moves_Å": [1.53], "film's_change": {"furthest_move": "O by 0.63 Å", "move_over_0.5_Å": "1 O"}, "saddle": {"its_unstable_mode_moves_most": "H", "hydrogen": [{"nearest_O_Å": 1.23, "next_O_Å": 1.26, "between_those_O_Å": 2.44, "nearest_O's_metals": "Sc at 2.20 Å (5 O), In at 2.29 Å (6 O), Sc at 2.31 Å (6 O), In at 2.46 Å (5 O)", "Bader_charge_e": 0.6}], "atoms_within_3.5_Å_of_the_moving_H_xyz": "H 0.00 0.00 0.00; O 0.03 -0.57 1.09; O -0.37 0.22 -1.18; Sc -1.03 -1.74 -0.59; O 2.29 0.71 0.01; Sc 2.20 -0.74 1.36; In -0.76 1.06 2.49; In -2.36 1.21 -1.21; O -2.84 -0.72 -0.42; Sc 1.67 2.57 0.03; O -2.06 2.26 0.69; O 1.01 2.21 2.08; In -0.25 -0.10 -3.32; O 0.48 -3.14 -1.14; O 2.89 -1.93 -0.04; O -1.88 -2.74 1.05", "imaginary_wavenumber_cm⁻¹": 1189}, "end": {"hydrogen_is": "a hydroxyl", "hydrogen": [{"nearest_O_Å": 0.992, "next_O_Å": 1.84, "between_those_O_Å": 2.68, "nearest_O's_metals": "Sc at 2.25 Å (5 O), In at 2.30 Å (6 O), Sc at 2.39 Å (6 O), In at 2.54 Å (5 O)", "Bader_charge_e": 0.61}]}, "end_over_the_start_eV": {"r²SCAN": 0.97, "HSE06": 0.92, "DD-PBE0": 0.92, "HISS": 0.89, "HSE06, relaxed": 0.92}, "barrier_eV": {"HSE06": 1.19, "DD-PBE0": 1.19, "HISS": 1.23, "HSE06, relaxed": 1.19}, "barrier's_range_across_methods": {"eV": 0.04, "percent_of_their_mean": 3}, "zero-point_change_eV": -0.11, "rates": {"100 °C": {"prefactor_THz": 700.0, "log10_of_the_rate_per_second": {"r²SCAN": -1.4, "HSE06": -1.2, "DD-PBE0": -1.3, "HISS": -1.7, "HSE06, relaxed": -1.2}, "range_in_decades": 0.5, "H's_rate_over_D's": 4.6}, "250 °C": {"prefactor_THz": 210.0, "log10_of_the_rate_per_second": {"r²SCAN": 2.7, "HSE06": 2.9, "DD-PBE0": 2.8, "HISS": 2.5, "HSE06, relaxed": 2.9}, "range_in_decades": 0.4, "H's_rate_over_D's": 2.9}, "400 °C": {"prefactor_THz": 120.0, "log10_of_the_rate_per_second": {"r²SCAN": 5.1, "HSE06": 5.2, "DD-PBE0": 5.1, "HISS": 4.9, "HSE06, relaxed": 5.2}, "range_in_decades": 0.3, "H's_rate_over_D's": 2.3}}}], "notes": ["It also shifts to and from a neighbouring place, over less than 0.2 eV and with too low a barrier back to count as a hop."]}, {"charge": "−1", "start": {"hydrogen_is": "H on metal", "hydrogen": [{"nearest_O_Å": 2.306, "its_metals": "In at 1.86 Å (5 O), In at 2.02 Å (5 O), In at 2.43 Å (5 O)", "Bader_charge_e": -0.48}]}, "search": "22 relaxations at neighbouring places, 13 NEBs and 21 saddles", "ionising": "It can give electrons to the conduction band, as it becomes a hydroxyl. In r²SCAN the lowest such way found has its top 0.92 eV over the start. That is only an upper bound, and has no rate, since the band lies well over its true edge at this k-point. That way is lower than any hop that was found at this charge, so in r²SCAN it would probably ionise first.", "hops": [{"hop": "from H on metal to a hydroxyl", "saddles_on_the_way": 1, "H_moves_Å": [2.16], "film's_change": {"furthest_move": "In by 0.85 Å", "move_over_0.5_Å": "1 In", "bonds_broken": "2 In–O", "bonds_made": "1 In–O"}, "saddle": {"its_unstable_mode_moves_most": "H", "hydrogen": [{"nearest_O_Å": 1.521, "its_metals": "In at 1.80 Å (4 O), In at 2.09 Å (5 O)", "Bader_charge_e": -0.14}], "imaginary_wavenumber_cm⁻¹": 909}, "end": {"hydrogen_is": "a hydroxyl", "hydrogen": [{"nearest_O_Å": 0.975, "next_O_Å": 2.56, "between_those_O_Å": 3.07, "nearest_O's_metals": "In at 2.23 Å (6 O), In at 2.30 Å (6 O), In at 2.39 Å (5 O)", "Bader_charge_e": 0.47}], "trapped_electrons": {"of_the_highest_filled_level": "In with 4 O has 19% (and gains 0.73 e), In with 5 O has 7% (and gains 0.18 e)", "closest_of_those_metals": "In–In at 3.34 Å, against 3.44 in the perfect film"}}, "end_over_the_start_eV": {"r²SCAN": 0.32, "HISS": 0.44}, "barrier_eV": {"HSE06": 1.24, "DD-PBE0": 1.25, "HISS": 1.4, "HSE06, relaxed": 1.24}, "barrier's_range_across_methods": {"eV": 0.17, "percent_of_their_mean": 14}, "zero-point_change_eV": -0.07, "rates": {"100 °C": {"prefactor_THz": 480.0, "log10_of_the_rate_per_second": {"r²SCAN": -1.9, "HSE06": -2.1, "DD-PBE0": -2.2, "HISS": -4.2, "HSE06, relaxed": -2.0}, "range_in_decades": 2.4, "H's_rate_over_D's": 2.3}, "250 °C": {"prefactor_THz": 270.0, "log10_of_the_rate_per_second": {"r²SCAN": 2.6, "HSE06": 2.5, "DD-PBE0": 2.4, "HISS": 0.9, "HSE06, relaxed": 2.5}, "range_in_decades": 1.7, "H's_rate_over_D's": 1.8}, "400 °C": {"prefactor_THz": 220.0, "log10_of_the_rate_per_second": {"r²SCAN": 5.2, "HSE06": 5.0, "DD-PBE0": 5.0, "HISS": 3.8, "HSE06, relaxed": 5.1}, "range_in_decades": 1.3, "H's_rate_over_D's": 1.6}}, "notes": ["At the end, in r²SCAN, the highest filled level lies over the conduction edge or within 0.3 eV of it, so in a larger cell the band may take its electrons."]}, {"hop": "H moves among the metals", "saddles_on_the_way": 1, "H_moves_Å": [3.85], "film's_change": {"furthest_move": "O by 0.41 Å", "bonds_broken": "2 In–O", "bonds_made": "1 In–O"}, "saddle": {"its_unstable_mode_moves_most": "H", "hydrogen": [{"nearest_O_Å": 2.165, "its_metals": "In at 1.95 Å (5 O), In at 2.03 Å (5 O)", "Bader_charge_e": -0.43}], "atoms_within_3.5_Å_of_the_moving_H_xyz": "H 0.00 0.00 0.00; In 0.31 -1.81 0.66; In 1.37 1.14 -0.97; O -1.52 -0.59 1.42; O 1.60 -1.12 -1.08; O -0.25 2.48 -0.28; In -1.65 1.66 1.32; In -0.02 -1.35 -2.49; O 0.11 0.99 -2.78; In -2.84 -0.94 -0.16; O -2.04 -1.00 -2.04; O 2.56 1.73 0.59; O -2.84 1.32 -0.45; In -1.62 1.92 -2.05; O -0.12 2.05 2.66; O 2.24 -2.18 1.50", "imaginary_wavenumber_cm⁻¹": 288}, "end": {"hydrogen_is": "H on metal", "hydrogen": [{"nearest_O_Å": 2.369, "its_metals": "In at 1.90 Å (5 O), In at 1.91 Å (5 O)", "Bader_charge_e": -0.43}]}, "end_over_the_start_eV": {"r²SCAN": 0.67, "HSE06": 0.62, "DD-PBE0": 0.62, "HISS": 0.6, "HSE06, relaxed": 0.61}, "barrier_eV": {"HSE06": 1.31, "DD-PBE0": 1.31, "HISS": 1.39, "HSE06, relaxed": 1.32}, "barrier's_range_across_methods": {"eV": 0.08, "percent_of_their_mean": 6}, "zero-point_change_eV": -0.04, "rates": {"100 °C": {"prefactor_THz": 18.0, "log10_of_the_rate_per_second": {"r²SCAN": -4.8, "HSE06": -4.5, "DD-PBE0": -4.5, "HISS": -5.5, "HSE06, relaxed": -4.6}, "range_in_decades": 1.0, "H's_rate_over_D's": 1.6}, "250 °C": {"prefactor_THz": 15.0, "log10_of_the_rate_per_second": {"r²SCAN": 0.3, "HSE06": 0.5, "DD-PBE0": 0.5, "HISS": -0.2, "HSE06, relaxed": 0.4}, "range_in_decades": 0.7, "H's_rate_over_D's": 1.4}, "400 °C": {"prefactor_THz": 14.0, "log10_of_the_rate_per_second": {"r²SCAN": 3.1, "HSE06": 3.3, "DD-PBE0": 3.3, "HISS": 2.7, "HSE06, relaxed": 3.2}, "range_in_decades": 0.6, "H's_rate_over_D's": 1.4}}}]}], "note_on_the_runs": "A run of rough relaxations has up to four, with the time of all and the steps of the longest.", "run_times": ["rough r²SCAN relaxations of a search, in our DFT code, 14 runs (151 atoms): 148 to 1,078 s each on 4 vCPUs (AMD EPYC, Intel Xeon).", "rough r²SCAN bands, with their saddles and descents, in our DFT code, 67 runs (151 atoms): 432 to 4,608 s each on 4 vCPUs (AMD EPYC, AMD EPYC 9755, Intel Xeon).", "r²SCAN saddle search and single point, in our DFT code, 6 runs (151 atoms): 218 to 1,600 s each on 8 vCPUs (AMD EPYC, Intel Xeon).", "single points in HSE06, DD-PBE0, HISS, with the search for lower states, in our DFT code, 9 runs (151 atoms): 39 to 70 s each on one H100.", "HSE06 saddle search and single point, in our DFT code, 4 runs (151 atoms): 28 to 37 s each on one H100.", "r²SCAN relaxation and single point, in our DFT code, 5 runs (151 atoms): 187 to 723 s each on 8 vCPUs (AMD EPYC, Intel Xeon).", "HSE06 relaxation and single point, in our DFT code, 5 runs (151 atoms): 21 to 32 s each on one H100.", "the whole cell's rough r²SCAN force constants, by finite differences, in our DFT code, 7 runs (151 atoms): 150 to 217 s each on one H100.", "single points in HSE06, DD-PBE0, HISS, with the search for lower states, in our DFT code (151 atoms): 695 s on 16 vCPUs (AMD EPYC).", "HSE06 saddle search and single point, in our DFT code (151 atoms): 1,061 s on 16 vCPUs (Intel Xeon)."]}